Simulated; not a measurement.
{"material": "Pt₃Sn(111) on C(111) (diamond structure)", "family": "metal films on covalent crystals", "design": {"metal": "Pt3Sn(111)", "substrate": "diamond(111)"}, "interface": "Pt₃Sn(111) on C(111) (diamond structure)", "metal_structure": "L1₂", "model": "A clean film on a clean face, at 0 K. It is strained to a common cell with at least six of its atoms to a layer, and never to a smaller one or a multiple of that, even where the two lattices match, so it usually meets the face at many different sites. The work of adhesion is the work to part them, or twice the metal's surface energy if that is less. The contact angle follows from it by the Young–Dupré equation.", "method": "r²SCAN+rVV10 with PAW at 450 eV, in the DFT code. The learned potential PET-MAD searched for the face's reconstruction and the film's placing, and DFT relaxed the lowest that it found, with the ceramic's lower half held and the film's outer layers rigid. There is no dipole correction. The ceramic's surface energy is for a slab 32 Å thick, with four times the layers of the one under the film and all its atoms free, by r²SCAN+rVV10, with its own PAW datasets and a smooth cutoff centred on 450 eV, with a dipole correction and 0.05 eV of smearing. A slab half as thick gives the same within 1%. Each material's crystal, the ceramic's surface energy, the metal's and an insulator's band edges were calculated once beforehand, and aren't among this design's timed runs. The crystals and edges are from the DFT code, and a surface energy whose method isn't given above is from the DFT code.", "check_against_measurements": {"summary": "This method failed its check. The work of adhesion was compared with published wetting, mostly read at second hand. Nearly all is of liquid drops, whose works were divided by 0.78, the median ratio of the liquids' measured tensions to the calculated surface energies. On 27 pairs, changes were 0.65 J/m² off, where 0.45 was allowed and predicting none gives 0.61, and the values were 0.7 J/m² too high on average, perhaps because the measured faces were oxidised. Changes of metal on one crystal were 0.44 off, against 0.70, and changes of crystal 0.92, against 0.36. The angle was not scored, and the height and the barrier are unchecked. Only six of the listed crystals were compared, and no film of Sb, Bi or a compound.", "properties": {}}, "known_limit": "The work to part is the strained film's, while the metal's surface energy is the unstrained one. The contact angle, the cap on the work of adhesion and any interface energy therefore mix the two, and may be biased where the strain changes the film's area by over 5%, as it does in this cell. The size of that bias wasn't calculated.", "warnings": ["The film is perfectly ordered, and none of its elements is let gather at a face. Its contact angle is only formal."], "caution": "Some of these results are doubtful; see the notes after them.", "work_of_adhesion_J_per_m2": 1.44, "work_to_part_J_per_m2": 1.44, "work_to_part_before_sides_relax_J_per_m2": 2.36, "work_to_part_by_PET_MAD_J_per_m2": 0.71, "given_back_as_sides_relax_J_per_m2": {"film": 0.41, "ceramic": 0.52}, "contact_angle_degrees": 99, "metal_surface_energy_J_per_m2": 1.71, "ceramic_surface_energy_mean_of_both_faces_J_per_m2": 4.15, "first_layer_above_highest_ceramic_atom_angstrom": 2.1, "first_layer_to_nearest_ceramic_atom": {"Pt–C": {"least_angstrom": 2.1, "mean_angstrom": 2.48, "film_atoms": 9, "film_atoms_near_the_least": 6, "near_means_within_angstrom": 0.35}, "Sn–C": {"least_angstrom": 2.29, "mean_angstrom": 2.7, "film_atoms": 3, "film_atoms_near_the_least": 1, "near_means_within_angstrom": 0.35}}, "in_the_top_angstrom_of_a_cell_of_the_bare_face": "4 C", "area_angstrom2": 87.7, "film_principal_strains": [0.0247, 0.0247], "angle_as_laid_between_film_shortest_in_plane_bond_and_face_shortest_repeat_degrees": 30.0, "k_mesh": [3, 3, 1], "electron_barrier_with_HSE06_edges_eV": 3.75, "ceramic_HSE06_gap_on_its_mesh_eV": 5.34, "barrier_range_over_the_middle_atoms_eV": 0.37, "barrier_definition": "The bulk's HSE06 conduction edge, lined up on the electrostatic potential at the slab's middle atoms, less the slab's r²SCAN+rVV10 Fermi level. The range is the span of those atoms' line-ups. That span is between single sites of a thin, relaxed slab, and isn't the mean's error. In 173 test designs the innermost atoms alone moved the mean by at most about 0.25 eV.", "bulk_HSE06_and_r2SCAN_edges_seconds_on_16_CPUs": 7, "crystals": ["Pt₃Sn is indexed in Pm-3m, with a = 4.010 Å, as DFT relaxed it. It started from the Crystallography Open Database's entry 1523555, which PET-MAD relaxed first."], "structure_relaxed_by_PET_MAD": {"cell_angstrom": [[5.032, 8.715, 0.0], [-10.064, 0.0, 0.0], [0.0, 0.0, 27.314]], "elements": ["C", "C", "C", "C", "C", "C", "C", "C", "C", "C", "C", "C", "C", "C", "C", "C", "C", "C", "C", "C", "C", "C", "C", "C", "C", "C", "C", "C", "C", "C", "C", "C", "C", "C", "C", "C", "C", "C", "C", "C", "C", "C", "C", "C", "C", "C", "C", "C", "C", "C", "C", "C", "C", "C", "C", "C", "C", "C", "C", "C", "C", "C", "C", "C", "C", "C", "C", "C", "C", "C", "C", "C", "C", "C", "C", "C", "C", "C", "C", "C", "C", "C", "C", "C", "C", "C", "C", "C", "C", "C", "C", "C", "C", "C", "C", "C", "C", "C", "C", "C", "C", "C", "C", "C", "C", "C", "C", "C", "C", "C", "C", "C", "C", "C", "C", "C", "C", "C", "C", "C", "C", "C", "C", "C", "C", "C", "C", "C", "Pt", "Pt", "Pt", "Pt", "Pt", "Pt", "Pt", "Pt", "Pt", "Sn", "Sn", "Sn", "Pt", "Pt", "Pt", "Pt", "Pt", "Pt", "Pt", "Pt", "Pt", "Sn", "Sn", "Sn", "Pt", "Pt", "Pt", "Pt", "Pt", "Pt", "Pt", "Pt", "Pt", "Sn", "Sn", "Sn", "Pt", "Pt", "Pt", "Pt", "Pt", "Pt", "Pt", "Pt", "Pt", "Sn", "Sn", "Sn"], "positions_angstrom": [[-1.944, 1.123, 5.502], [-0.686, 3.302, 5.502], [0.572, 5.48, 5.502], [1.83, 7.659, 5.502], [-6.976, 1.123, 5.502], [-5.718, 3.302, 5.502], [-4.46, 5.48, 5.502], [-3.202, 7.659, 5.502], [-9.395, 1.068, 6.195], [-8.137, 3.247, 6.195], [-6.88, 5.425, 6.195], [-5.622, 7.604, 6.195], [-4.364, 1.068, 6.195], [-3.106, 3.247, 6.195], [-1.848, 5.425, 6.195], [-0.59, 7.604, 6.195], [-3.169, 0.378, 5.5], [-1.911, 2.557, 5.5], [-0.653, 4.736, 5.5], [0.605, 6.915, 5.5], [-8.201, 0.378, 5.5], [-6.943, 2.557, 5.5], [-5.685, 4.736, 5.5], [-4.427, 6.915, 5.5], [-0.758, 0.439, 6.2], [0.5, 2.618, 6.2], [1.758, 4.796, 6.2], [3.016, 6.975, 6.2], [-5.79, 0.439, 6.2], [-4.532, 2.618, 6.2], [-3.274, 4.796, 6.2], [-2.016, 6.975, 6.2], [-3.836, 0.762, 7.734], [-2.578, 2.941, 7.734], [-1.32, 5.12, 7.734], [-0.063, 7.299, 7.734], [-8.868, 0.762, 7.734], [-7.61, 2.941, 7.734], [-6.352, 5.12, 7.734], [-5.094, 7.299, 7.734], [-1.221, 0.705, 7.754], [0.037, 2.884, 7.754], [1.295, 5.063, 7.754], [2.553, 7.242, 7.754], [-6.253, 0.705, 7.754], [-4.995, 2.884, 7.754], [-3.737, 5.063, 7.754], [-2.479, 7.242, 7.754], [-5.032, 0.0, 8.259], [-3.774, 2.179, 8.259], [-2.516, 4.358, 8.259], [-1.258, 6.537, 8.259], [0.0, 0.0, 8.259], [1.258, 2.179, 8.259], [2.516, 4.358, 8.259], [3.774, 6.537, 8.259], [-2.516, 0.0, 8.259], [-1.258, 2.179, 8.259], [-0.0, 4.358, 8.259], [1.258, 6.537, 8.259], [-7.548, 0.0, 8.259], [-6.29, 2.179, 8.259], [-5.032, 4.358, 8.259], [-3.774, 6.537, 8.259], [-5.035, 0.002, 9.912], [-3.777, 2.181, 9.913], [-2.518, 4.359, 9.914], [-1.261, 6.538, 9.908], [-0.002, 0.001, 9.907], [1.254, 2.181, 9.91], [2.513, 4.36, 9.911], [3.77, 6.54, 9.909], [-2.526, 0.007, 9.744], [-1.268, 2.184, 9.745], [-0.007, 4.362, 9.742], [1.25, 6.542, 9.741], [-7.555, 0.006, 9.74], [-6.297, 2.182, 9.742], [-5.037, 4.363, 9.744], [-3.782, 6.539, 9.742], [-2.469, 1.425, 10.328], [-1.206, 3.602, 10.317], [0.051, 5.781, 10.315], [1.308, 7.96, 10.316], [-7.498, 1.425, 10.323], [-6.236, 3.601, 10.311], [-4.982, 5.781, 10.324], [-3.719, 7.957, 10.302], [-0.048, 1.479, 10.333], [1.209, 3.658, 10.342], [2.468, 5.841, 10.339], [3.725, 8.018, 10.332], [-5.079, 1.481, 10.344], [-3.82, 3.659, 10.347], [-2.561, 5.837, 10.338], [-1.307, 8.017, 10.339], [-3.071, 1.762, 12.813], [-1.866, 3.998, 12.63], [-0.599, 6.157, 12.711], [0.634, 8.333, 12.618], [-8.126, 1.766, 12.778], [-6.907, 3.986, 12.576], [-5.598, 6.158, 12.763], [-4.413, 8.358, 12.507], [-0.537, 1.766, 11.866], [0.722, 3.939, 11.849], [1.979, 6.122, 11.846], [3.235, 8.297, 11.86], [-5.562, 1.757, 11.846], [-4.301, 3.936, 11.856], [-3.056, 6.124, 11.86], [-1.798, 8.302, 11.851], [-4.446, 1.08, 12.696], [-3.154, 3.296, 12.699], [-1.909, 5.456, 12.628], [-0.648, 7.65, 12.646], [-9.435, 1.076, 12.562], [-8.197, 3.301, 12.677], [-6.956, 5.45, 12.656], [-5.648, 7.638, 12.562], [-1.982, 1.14, 11.844], [-0.7, 3.313, 11.853], [0.534, 5.504, 11.826], [1.814, 7.666, 11.853], [-7.008, 1.144, 11.833], [-5.729, 3.307, 11.842], [-4.49, 5.497, 11.841], [-3.214, 7.667, 11.843], [-5.284, 5.921, 14.881], [-10.127, 8.881, 14.612], [-4.938, 11.715, 15.216], [-7.765, 7.352, 15.196], [-2.614, 10.101, 14.861], [-7.557, 12.838, 14.671], [-2.555, 13.168, 14.556], [-2.719, 7.105, 15.189], [-7.501, 10.166, 14.88], [-5.126, 8.748, 15.056], [-0.122, 11.725, 15.073], [-10.107, 5.808, 14.973], [-3.39, 8.794, 17.271], [-8.466, 11.686, 17.182], [-8.467, 5.614, 17.201], [-6.022, 10.174, 17.268], [-0.935, 13.094, 17.229], [-10.801, 7.34, 17.107], [-5.909, 7.247, 17.286], [-0.864, 10.136, 17.14], [-6.112, 13.207, 17.192], [-3.321, 11.588, 17.248], [-3.508, 5.766, 17.236], [-8.47, 8.805, 17.246], [-6.789, 8.73, 19.499], [-1.757, 11.635, 19.499], [-11.821, 5.824, 19.499], [-4.273, 7.277, 19.499], [-9.305, 10.182, 19.499], [-4.273, 13.087, 19.499], [-4.273, 10.182, 19.499], [0.759, 13.087, 19.499], [-9.305, 7.277, 19.499], [-6.789, 5.824, 19.499], [-1.757, 8.73, 19.499], [-6.789, 11.635, 19.499], [-5.112, 5.824, 21.814], [-10.144, 8.73, 21.814], [-5.112, 11.635, 21.814], [-7.628, 7.277, 21.814], [-2.596, 10.182, 21.814], [-7.628, 13.087, 21.814], [-2.596, 13.087, 21.814], [-2.596, 7.277, 21.814], [-7.628, 10.182, 21.814], [-5.112, 8.73, 21.814], [-0.08, 11.635, 21.814], [-10.144, 5.824, 21.814]]}, "structure_relaxed_by_DFT": {"cell_angstrom": [[5.032, 8.715, 0.0], [-10.064, 0.0, 0.0], [0.0, 0.0, 27.314]], "elements": ["C", "C", "C", "C", "C", "C", "C", "C", "C", "C", "C", "C", "C", "C", "C", "C", "C", "C", "C", "C", "C", "C", "C", "C", "C", "C", "C", "C", "C", "C", "C", "C", "C", "C", "C", "C", "C", "C", "C", "C", "C", "C", "C", "C", "C", "C", "C", "C", "C", "C", "C", "C", "C", "C", "C", "C", "C", "C", "C", "C", "C", "C", "C", "C", "C", "C", "C", "C", "C", "C", "C", "C", "C", "C", "C", "C", "C", "C", "C", "C", "C", "C", "C", "C", "C", "C", "C", "C", "C", "C", "C", "C", "C", "C", "C", "C", "C", "C", "C", "C", "C", "C", "C", "C", "C", "C", "C", "C", "C", "C", "C", "C", "C", "C", "C", "C", "C", "C", "C", "C", "C", "C", "C", "C", "C", "C", "C", "C", "Pt", "Pt", "Pt", "Pt", "Pt", "Pt", "Pt", "Pt", "Pt", "Sn", "Sn", "Sn", "Pt", "Pt", "Pt", "Pt", "Pt", "Pt", "Pt", "Pt", "Pt", "Sn", "Sn", "Sn", "Pt", "Pt", "Pt", "Pt", "Pt", "Pt", "Pt", "Pt", "Pt", "Sn", "Sn", "Sn", "Pt", "Pt", "Pt", "Pt", "Pt", "Pt", "Pt", "Pt", "Pt", "Sn", "Sn", "Sn"], "positions_angstrom": [[-1.944, 1.123, 5.502], [-0.686, 3.302, 5.502], [0.572, 5.48, 5.502], [1.83, 7.659, 5.502], [-6.976, 1.123, 5.502], [-5.718, 3.302, 5.502], [-4.46, 5.48, 5.502], [-3.202, 7.659, 5.502], [-9.395, 1.068, 6.195], [-8.137, 3.247, 6.195], [-6.88, 5.425, 6.195], [-5.622, 7.604, 6.195], [-4.364, 1.068, 6.195], [-3.106, 3.247, 6.195], [-1.848, 5.425, 6.195], [-0.59, 7.604, 6.195], [-3.169, 0.378, 5.5], [-1.911, 2.557, 5.5], [-0.653, 4.736, 5.5], [0.605, 6.915, 5.5], [-8.201, 0.378, 5.5], [-6.943, 2.557, 5.5], [-5.685, 4.736, 5.5], [-4.427, 6.915, 5.5], [-0.758, 0.439, 6.2], [0.5, 2.618, 6.2], [1.758, 4.796, 6.2], [3.016, 6.975, 6.2], [-5.79, 0.439, 6.2], [-4.532, 2.618, 6.2], [-3.274, 4.796, 6.2], [-2.016, 6.975, 6.2], [-3.836, 0.762, 7.734], [-2.578, 2.941, 7.734], [-1.32, 5.12, 7.734], [-0.063, 7.299, 7.734], [-8.868, 0.762, 7.734], [-7.61, 2.941, 7.734], [-6.352, 5.12, 7.734], [-5.094, 7.299, 7.734], [-1.221, 0.705, 7.754], [0.037, 2.884, 7.754], [1.295, 5.063, 7.754], [2.553, 7.242, 7.754], [-6.253, 0.705, 7.754], [-4.995, 2.884, 7.754], [-3.737, 5.063, 7.754], [-2.479, 7.242, 7.754], [-5.032, 0.0, 8.259], [-3.774, 2.179, 8.259], [-2.516, 4.358, 8.259], [-1.258, 6.537, 8.259], [0.0, 0.0, 8.259], [1.258, 2.179, 8.259], [2.516, 4.358, 8.259], [3.774, 6.537, 8.259], [-2.516, 0.0, 8.259], [-1.258, 2.179, 8.259], [0.0, 4.358, 8.259], [1.258, 6.537, 8.259], [-7.548, 0.0, 8.259], [-6.29, 2.179, 8.259], [-5.032, 4.358, 8.259], [-3.774, 6.537, 8.259], [-5.034, 0.0, 9.907], [-3.774, 2.178, 9.907], [-2.517, 4.358, 9.909], [-1.26, 6.537, 9.906], [-0.003, 0.001, 9.904], [1.256, 2.18, 9.906], [2.513, 4.359, 9.906], [3.772, 6.538, 9.905], [-2.526, 0.006, 9.738], [-1.268, 2.183, 9.74], [-0.008, 4.362, 9.737], [1.249, 6.542, 9.736], [-7.554, 0.005, 9.739], [-6.296, 2.182, 9.74], [-5.037, 4.361, 9.741], [-3.78, 6.538, 9.74], [-2.467, 1.423, 10.323], [-1.205, 3.601, 10.315], [0.049, 5.781, 10.315], [1.309, 7.959, 10.314], [-7.496, 1.424, 10.323], [-6.235, 3.599, 10.313], [-4.979, 5.778, 10.322], [-3.716, 7.955, 10.31], [-0.051, 1.483, 10.336], [1.207, 3.66, 10.341], [2.465, 5.841, 10.337], [3.721, 8.018, 10.334], [-5.077, 1.48, 10.344], [-3.82, 3.656, 10.344], [-2.563, 5.837, 10.344], [-1.307, 8.016, 10.342], [-3.056, 1.761, 12.795], [-1.851, 3.981, 12.602], [-0.576, 6.148, 12.75], [0.654, 8.326, 12.608], [-8.108, 1.767, 12.766], [-6.902, 3.984, 12.565], [-5.589, 6.142, 12.74], [-4.407, 8.354, 12.524], [-0.523, 1.757, 11.848], [0.732, 3.935, 11.841], [1.989, 6.116, 11.837], [3.249, 8.288, 11.844], [-5.548, 1.748, 11.845], [-4.29, 3.929, 11.849], [-3.04, 6.11, 11.852], [-1.781, 8.293, 11.848], [-4.427, 1.074, 12.696], [-3.139, 3.283, 12.678], [-1.922, 5.444, 12.688], [-0.64, 7.654, 12.663], [-9.424, 1.065, 12.587], [-8.188, 3.298, 12.672], [-6.942, 5.445, 12.642], [-5.639, 7.626, 12.577], [-1.972, 1.135, 11.838], [-0.687, 3.305, 11.848], [0.534, 5.503, 11.82], [1.826, 7.66, 11.849], [-6.995, 1.138, 11.833], [-5.717, 3.299, 11.847], [-4.48, 5.488, 11.835], [-3.204, 7.659, 11.847], [-5.241, 5.841, 14.854], [-10.093, 8.873, 14.559], [-4.906, 11.669, 15.176], [-7.661, 7.413, 15.171], [-2.539, 10.128, 14.818], [-7.55, 12.908, 14.585], [-2.575, 13.214, 14.524], [-2.789, 7.161, 15.142], [-7.446, 10.214, 14.845], [-5.119, 8.749, 15.058], [-0.152, 11.728, 15.068], [-10.041, 5.816, 14.93], [-3.351, 8.83, 17.233], [-8.439, 11.716, 17.104], [-8.419, 5.622, 17.127], [-6.005, 10.225, 17.242], [-0.905, 13.109, 17.209], [-10.744, 7.344, 17.018], [-5.864, 7.243, 17.261], [-0.822, 10.126, 17.127], [-6.077, 13.235, 17.114], [-3.306, 11.604, 17.245], [-3.453, 5.802, 17.237], [-8.426, 8.814, 17.237], [-6.743, 8.752, 19.452], [-1.711, 11.657, 19.452], [-11.775, 5.846, 19.452], [-4.227, 7.299, 19.452], [-9.259, 10.204, 19.452], [-4.227, 13.109, 19.452], [-4.227, 10.204, 19.452], [0.804, 13.109, 19.452], [-9.259, 7.299, 19.452], [-6.743, 5.846, 19.452], [-1.711, 8.752, 19.452], [-6.743, 11.657, 19.452], [-5.066, 5.846, 21.767], [-10.098, 8.752, 21.767], [-5.066, 11.657, 21.767], [-7.582, 7.299, 21.767], [-2.55, 10.204, 21.767], [-7.582, 13.109, 21.767], [-2.55, 13.109, 21.767], [-2.55, 7.299, 21.767], [-7.582, 10.204, 21.767], [-5.066, 8.752, 21.767], [-0.034, 11.657, 21.767], [-10.098, 5.846, 21.767]]}, "notes_on_the_results": {"warnings": ["The ceramic's top, from which the height is taken, is at its highest C, and 0.24 Å above the bare face's. Of the atoms in its outer 1 Å, 9 of 32 C have risen by 0.10 to 0.24 Å. The rest have kept their heights within 0.1 Å.", "The film lies on a thinner slab than the surface energy is for, and wasn't tried on a thicker one."]}, "run_times": ["search of a film's placings with PET-MAD (176 atoms): 106 s on 16 vCPUs (Intel Xeon).", "r²SCAN+rVV10 relaxation of a slab, 5 runs (48 to 176 atoms): 90 to 635 s each on 16 vCPUs (AMD EPYC).", "r²SCAN+rVV10 levels of a slab (176 atoms): 244 s on 16 vCPUs (Intel Xeon)."]}